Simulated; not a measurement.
{"formula": "Ag3BO3", "space_group": "R-3c", "property": "point defect", "of": {"defect": "Pm on Ag's site"}, "method": {"name": "r²SCAN supercell at one k-point, searched from several starting structures in PBEsol, corrected for its size, and set against HSE06's band edges, with the 4f electrons of Pm held in the core, as many as Pm³⁺ has", "program": "VASP 6.6.1, with our DFT code for the band edges and the permittivity, and pydefect 0.10.1 for the correction", "known_error": "This sort of defect wasn't checked systematically, but donors' levels deeper than 0.1 eV were 0.4 eV from measured ones on average, and anion vacancies' 0.6 eV; any level at which the 4f shell of Pm gains or loses an electron is missing, and so is any charge that needs one; formation energies were 0.5 eV off for Schottky and Frenkel pairs, nearly all in halides, and a like calculation of neutral oxygen vacancies was 0.8 eV off."}, "notes": ["Charges from +2 to 0 were calculated, in a supercell of 56 atoms whose images lie 9.9 Å apart. There, at one mean-value k-point, away from Γ, VASP relaxed seven defect structures with PBEsol, and then, with r²SCAN, the best at each charge that the defect held. A relaxation stops, often at its first step in the second functional, once it is predicted to gain under 4 meV more in the first or 8 meV in the second, and that gain is counted. One that runs out of steps may have up to 50 meV left. The size correction (after Kumagai and Oba) uses a static permittivity of 9.0 to 14.2 by axis.", "Only the nearest neighbours are listed, so longer bonds may be left out.", "The remaining notes are on the crystal's structure and ground state.", "r²SCAN puts Cu's and Ag's filled d levels too high, so such a compound's gap is typically 0.8 to 1.5 eV too narrow, and can close."], "caution": "Some of these results are doubtful; see the notes after them.", "values": {"stable_charges": null, "transition_levels": null, "formation_energy_with_fermi_level_at_valence_band_top_eV": null, "formation_energy_with_fermi_level_in_mid_gap_eV": null}, "structure": {"cell": {"a": 9.93, "c": 13.399}, "sites": [["Ag", "36f", 0.0025, 0.4945, 0.1232], ["B", "12c", 0, 0, 0.1252], ["O", "36f", 0.0093, 0.143, 0.1247]], "relaxed_in": "r²SCAN", "starting_structure": "a measured one from the Crystallography Open Database"}, "ground_state": {"method": "r²SCAN", "program": "our DFT code", "energy_above_hull_meV_per_atom": 0, "magnetic_order": "none"}, "notes_on_the_results": {"notes": ["The band edges are HSE06's, by our DFT code, 2.2 eV apart. Aligned by the mean electrostatic potential, HSE06's valence-band top lies 0.73 eV below r²SCAN's, and its conduction-band bottom 0.28 eV above r²SCAN's, whose gap is 1.20 eV with the supercell's settings. Unless it is said below, a deep level stays put while those edges move, so its depth changes by that edge's shift.", "The defect's levels aren't settled, since at a charge of 0 the whole cell rearranged. Started from the same rearrangement, the perfect supercell gains nothing that matters in PBEsol, so the rearrangement is the defect's own, and reaches too far for this cell.", "The study goes on without counting those runs of the defect, so none of the numbers below is settled. That leaves no calculated state at a charge of 0, though one there may be stable. It may lie far lower, so any formation energy below may be far too high, and any charge beyond those that were calculated is a guess. As the Fermi level rises through the gap, the defect's charge goes from +2 to +1, then 0. (+2/+1) lies 1.49 eV above the valence-band top and 0.72 eV below the conduction-band bottom. (+1/0) isn't settled: at a charge of 0, a state that holds its electron may be missing. It isn't known whether the defect can turn negative. At a charge of +1 the electron has a wide orbital made of the band's own states, so that electron's energy is counted from the conduction-band bottom, and moves with it from r²SCAN to HSE06.", "At a charge of +2, it has 5 O at 2.28 to 2.48 Å, where Ag had 2 O at 2.13 Å, and lies 0.6 Å off the site. At a charge of +1, with one unpaired electron and 38% of the atoms' spin on six Ag and two O, it has 6 O at 2.31 to 2.50 Å, where Ag had 2 O at 2.13 Å, and lies 0.9 Å off the site, and one O atom has moved 1.2 Å towards the defect's site.", "Formation energy, not settled: 3.17 eV with the Fermi level in mid-gap (0.96 eV at the valence-band top and 4.59 eV or less at the conduction-band bottom), with chemical potentials, counted from the elements at 0 K, of −9.62 eV for Pm and −0.06 eV for Ag, in equilibrium with solid Ag₃O from the Materials Project, solid Ag₃B₅O₉ from the Materials Project and solid Pm₂B₄O₉ (structure by analogy). By these energies the crystal can't form from O₂ at 1000 K and 1 bar (−1.10 eV for O), so the growth that needs the least of that gas is taken, whether or not it is the best.", "At a charge of +1 the defect can capture a hole from the valence-band top, which frees 1.49 eV. Its luminescence isn't settled, since with the atoms held the charge of +2 came out below its relaxed state, so these numbers are only for information. The relaxation is −0.16 eV within the cell, and −0.16 eV with the correction for its size, which would put the emission's peak at 1.65 eV.", "At a charge of 0 at least one starting structure didn't settle, or rearranged the whole cell, and is left out. The 4f electrons of Pm are held in the core, so any band edge, level or trapping that they would bring is left out.", "These further numbers aren't settled. A state at a charge of 0 isn't counted, since the whole cell rearranged. If it is counted, then by r²SCAN's own states, at +2, +1 and 0, the metastable (+1/0) lies 0.77 eV below the conduction-band bottom, and (+2/0) lies 0.75 eV below the conduction-band bottom. A carrier in a wide orbital is counted from its band edge there, and moves with it from r²SCAN to HSE06. The energy of so spread an electron depends on the cell. At its one k-point, the perfect crystal's lowest empty level lies 0.53 eV above the conduction-band bottom."]}, "run_times": {"this_property": ["Our DFT code, r²SCAN single point (28 atoms, 32 k-points): 12 s on 4 vCPUs (AMD EPYC).", "Our DFT code, HSE06 single point with band energies (28 atoms, 50 k-points, bands at 2 k-points): 3.4 min on 16 vCPUs (AMD EPYC).", "Our DFT code, r²SCAN single point with band energies (28 atoms, 54 k-points, bands at 4 k-points): 17 s on 4 vCPUs (AMD EPYC).", "Our DFT code, r²SCAN DFPT Γ-point phonons, permittivity and Born charges with their ground state (28 atoms, 80 k-points, further k-points of its own for the field's response): 3.0 min on 16 vCPUs (AMD EPYC).", "pydefect, finite-size charge corrections, 8 runs: 2 to 3 s each on 4 vCPUs (AMD EPYC), summing to 20 s.", "Its runs, timed or not, include those on the perfect crystal, and any on an element, but not those behind its hull of competing phases."]}}